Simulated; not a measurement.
{"formula": "Li2S", "space_group": "Fm-3m", "property": "electronic permittivity and Born charges", "method": {"name": "HSE06 perturbation theory, with the ions held, on the structure from r²SCAN", "program": "dft", "known_error": "In our tests of HSE06 on 19 crystals without moments, the electronic permittivity was typically 2% from the measured one, and at worst 35% too low."}, "notes": ["The indices and the reflectance, at normal incidence, hold well below the gap and above the vibrations, and the polarisability is by Clausius and Mossotti's relation.", "The structure's stability wasn't tested in HSE06.", "The remaining notes are on the crystal's structure and ground state.", "The gap in r²SCAN is typically 20 to 30% too narrow, by our tests."], "structure": {"cell": {"a": 5.69}, "sites": [["Li", "8c", 0.25, 0.25, 0.25], ["S", "4a", 0, 0, 0]], "relaxed_in": "r²SCAN", "starting_structure": "a measured one from the Crystallography Open Database"}, "values": {"electronic_permittivity": 3.64, "refractive_index": 1.91, "principal_refractive_indices": [1.908, 1.908, 1.908], "birefringence": 0.0, "reflectance_below_the_gap": 0.098, "electronic_polarisability_Å3_per_formula_unit": 5.15, "electronic_permittivity_tensor": [[3.64, 0, 0], [0, 3.64, 0], [0, 0, 3.64]], "born_charges_e": [{"site": "Li", "mean": 0.96}, {"site": "S", "mean": -1.93}]}, "ground_state": {"method": "r²SCAN", "program": "dft", "energy_above_hull_meV_per_atom": 0, "magnetic_order": "none"}, "run_times": {"this_property": ["HSE06 single point (3 atoms, 4×4×4 k-mesh): 3 s on 16 vCPUs (AMD EPYC).", "HSE06 DFPT permittivity and Born charges with their ground state (3 atoms, 4×4×4 k-mesh, further k-points of its own for the field's response): 9 s on 16 vCPUs (Intel Xeon).", "Together these used 3.2 vCPU-minutes."]}}